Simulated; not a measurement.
{"formula": "La2Au4ZnGe3", "space_group": "P-4m2", "property": "orbital make-up of the electronic states", "method": {"name": "r²SCAN, with Löwdin's projections of the states", "program": "our DFT code", "known_error": "In our tests on 61 crystals, our DFT code and VASP agreed within 0.05 eV on a centre and 1 point on a share nine times in ten, but another choice of orbitals often changes a share by 10 to 60% of itself, and typically moves a centre by 0.1 eV, or by 0.3 for an early metal's d and 0.7 for a metal's p."}, "notes": ["Our DFT code projects the states on free atoms' orbitals, made orthogonal by Löwdin's method, and our own script averages over energy, so counts and shares are approximate.", "A shell's centre is the mean energy of the middle 80% of its filled states, over all its element's atoms, and its marks are the means around their 10% and 90% points. Its count includes its share of the bonds, so a formally empty shell has one too.", "In our tests against measurement (in arXiv:1505.05245 and arXiv:2007.11150), r²SCAN put the d states of Zn and Cd 1.6 to 3.2 eV too high.", "Energies are from the Fermi level, and states are counted down to −12 eV, or −17 for La 5d, Zn 3d, Ge 4s and Ge 4p. A shell may have gaps between its marks, so its centre is a mean and needn't be a level. Weight in a distant band can pull a mark far out, and the centre too.", "Densities of states are of both spins, and are converged to about 5%, except beside narrow peaks and in dips. Those at the Fermi level are averaged over about 0.1 eV, so beside a steep edge they take in its tail.", "The rest of the states lies in shells that aren't named, such as most elements' outer s, or in no orbital, as between the atoms. Most metals' empty p shells aren't projected on, so their neighbours' counts and shares take in part of that weight.", "The d shell of La is wide enough to take in part of the neighbours' states, so its weight in the filled states and at the Fermi level can be too high.", "The f shell of La is empty in the free atom, so its count is mixed in from other states, and its weight in the filled states and at the Fermi level depends much on the projection.", "These states are calculated without spin–orbit coupling, which would split Au 5d."], "values": {"filled_shells": {"La 5d": {"electrons_per_atom": 2.2, "centre_eV": -2.6, "lower_mark_eV": -7.7, "upper_mark_eV": -0.3}, "La 4f": {"electrons_per_atom": 0.2, "centre_eV": -1.94, "lower_mark_eV": -5.8, "upper_mark_eV": -0.2}, "Au 5d": {"electrons_per_atom": 9.6, "centre_eV": -5.25, "lower_mark_eV": -6.6, "upper_mark_eV": -3.6}, "Zn 3d": {"electrons_per_atom": 10.0, "centre_eV": -7.56, "lower_mark_eV": -7.7, "upper_mark_eV": -6.4}, "Ge 4s": {"electrons_per_atom": 1.5, "centre_eV": -8.91, "lower_mark_eV": -10.6, "upper_mark_eV": -2.8}, "Ge 4p": {"electrons_per_atom": 3.1, "centre_eV": -3.39, "lower_mark_eV": -6.6, "upper_mark_eV": -0.7}}, "states_at_the_fermi_level_per_eV_per_atom": 0.36, "mean_states_per_eV_per_atom_in_ranges_from_the_fermi_level": {"−1.5 to 0 eV": 0.46, "−0.3 to 0 eV": 0.37, "0 to 0.3 eV": 0.33, "0 to 1.5 eV": 0.33}, "shares_at_the_fermi_level_percent": {"La 5d": 37, "Ge 4p": 26, "Au 5d": 10, "La 4f": 6, "Ge 4s": 3, "the rest": 19}, "states_at_the_fermi_level_per_eV_per_atom_of_its_element": {"La 5d": 0.66, "La 4f": 0.11, "Au 5d": 0.094, "Zn 3d": 0.007, "Ge 4s": 0.034, "Ge 4p": 0.31}}, "structure": {"cell": {"a": 4.42, "c": 10.646}, "sites": [["La", "2g", 0, 0.5, 0.2453], ["Au", "1a", 0, 0, 0], ["Au", "1b", 0.5, 0.5, 0], ["Au", "2g", 0, 0.5, 0.628], ["Zn", "1c", 0.5, 0.5, 0.5], ["Ge", "1d", 0, 0, 0.5], ["Ge", "2g", 0, 0.5, 0.8638]], "relaxed_in": "r²SCAN", "starting_structure": "a calculated one from the Alexandria database"}, "ground_state": {"method": "r²SCAN", "program": "our DFT code", "energy_above_hull_meV_per_atom": 0, "magnetic_order": "none"}, "notes_on_the_results": {"notes": ["Within 1.5 eV of the Fermi level the density of states, per eV and atom and averaged over about 0.1 eV, is highest (0.67) at the upper end of that range. Within 1.5 eV of the Fermi level it is lowest (0.23) at +0.95 eV."]}, "run_times": {"this_property": ["Our DFT code, r²SCAN single point with density of states (10 atoms, 256 k-points, 1,575-point k-mesh for the density of states): 36 s on 16 vCPUs (AMD EPYC)."]}}